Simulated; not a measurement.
{"formula": "InAlSb2", "space_group": "P-4m2", "property": "second-order optical susceptibility", "method": {"name": "r²SCAN perturbation theory to third order, for the electrons at low frequency with the ions held, on the structure from r²SCAN+rVV10", "program": "The DFT code, with our own scripts for the figures over directions", "known_error": "In our tests on CdTe, ZnGeP₂, GaAs and ZnO, whose gaps in r²SCAN are under 1.5 eV, the largest entries were 1.2, 1.2, 1.35 and 3.2 times those measured with infrared light (ZnO's by Zu et al., arXiv:2304.14532), and a smaller entry was far rougher."}, "notes": ["The response has local fields but no excitons, and keeps r²SCAN's own gap, which is about 1.0 eV on its k-mesh, though a mesh can miss the band edges.", "d is half of χ⁽²⁾, in Voigt's notation with x, y and z along a, b and c. Symmetry, and Kleinman's at low frequency, gives the entries that aren't listed, and all change sign in the inverted crystal.", "A powder's d is Kurtz and Perry's root mean square over orientations, which ignores phase matching. The largest d is a size, without its sign.", "A direction in square brackets is a lattice vector's.", "The values leave out spin–orbit coupling.", "The remaining notes are on the crystal's structure and ground state.", "Without spin–orbit coupling, a narrow gap in r²SCAN+rVV10 of a compound of Sb, Te, Hg or Tl can be too wide as well as too narrow.", "With spin–orbit coupling a gap in r²SCAN+rVV10 is usually too narrow, so it needn't be nearer the real one than the gap without."], "values": {"powder_d_pm_per_V": 114, "largest_d_with_pump_and_harmonic_polarised_alike_pm_per_V": 156, "light_polarised_for_that_d": "along [201]", "d_pm_per_V": {"d31": -135}, "refractive_indices_for_light_polarised": {"across c": 3.463, "along c": 3.457}, "miller_ratio_pm_per_V": 0.086}, "structure": {"cell": {"a": 4.476, "c": 6.34}, "sites": [["In", "1a", 0, 0, 0], ["Al", "1c", 0.5, 0.5, 0.5], ["Sb", "2g", 0, 0.5, 0.2669]], "relaxed_in": "r²SCAN+rVV10", "starting_structure": "a calculated one from the Materials Project"}, "ground_state": {"method": "r²SCAN+rVV10", "program": "dft", "energy_above_hull_meV_per_atom": 8, "magnetic_order": "none"}, "notes_on_the_results": {"notes": ["Miller's ratio is the powder's d over the cube of the mean linear susceptibility. The run bounds its own numerical error at 0.49 pm/V in an entry of d.", "The remaining notes are on the crystal's structure and ground state.", "The crystal lies 8 meV per atom above another structure of this formula, one from Alexandria in space group I-42d."]}, "run_times": {"this_property": ["r²SCAN DFPT Raman tensors and χ⁽²⁾ with their ground state (4 atoms, 100 k-points, 847-point k-mesh for the density and further k-points of its own for the field's response): 2.7 min on 16 vCPUs (AMD EPYC)."]}}